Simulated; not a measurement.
{"formula": "ZnSnP2", "space_group": "I-42d", "property": "a calculation that gave no result", "of": "the electronic and static permittivities, Born charges and optical vibrations at Γ", "method": {"name": "the dielectric response, starting from the crystal as relaxed in r²SCAN0", "program": "our DFT code", "in_general": "Perturbation theory gives the electronic permittivity and Born charges, without dispersion corrections. Where it can't take the ground state's functional, the crystal is relaxed in another. Harmonic vibrations give the ions' part. Against measurements, r²SCAN's electronic permittivity was typically 5% off (HSE06's 2%), at worst 31% high or 66% low, and the top frequency 3%. Across 120 crystals, r²SCAN's static permittivity was typically 4% off below 20, and 21% above. Our DFT code gives the electrons' response and force constants. A repeat uses VASP. Our own scripts take slopes where VASP gives only forces or Berry phases, impose symmetry and sum rules, find the modes, and apply Gonze and Lee's formulas."}, "notes": ["Its times may leave out other runs that it had begun."], "structure": {"cell": {"a": 5.639, "c": 11.28}, "sites": [["Zn", "4a", 0, 0, 0], ["Sn", "4b", 0, 0, 0.5], ["P", "8d", 0.2322, 0.25, 0.125]], "relaxed_in": "r²SCAN0", "starting_structure": "a calculated one from the Materials Project"}, "notes_on_the_results": {"notes": ["It was stopped before it finished."]}, "run_times": {"this_calculation": ["Our DFT code, r²SCAN0 DFPT Γ-point phonons with their ground state (8 atoms, 32 k-points): 8.6 min on 16 vCPUs (Intel Xeon).", "Our DFT code, r²SCAN DFPT Γ-point phonons with their ground state (8 atoms, 32 k-points): 89 s on 4 vCPUs (AMD EPYC).", "Our DFT code, r²SCAN DFPT Γ-point phonons with their ground state (8 atoms, 147 k-points): 3.2 min on 16 vCPUs (Intel Xeon).", "Our DFT code, r²SCAN0 single point (8 atoms, 75 k-points): 84 s on 16 vCPUs (Intel Xeon).", "Our DFT code, r²SCAN0 DFPT permittivity and Born charges with their ground state (8 atoms, 75 k-points): 5.8 min on 16 vCPUs (AMD EPYC).", "Our DFT code, r²SCAN0 DFPT permittivity and Born charges with their ground state, unfinished (8 atoms, 6×6×6 k-mesh): 5.0 h on 16 vCPUs (Intel Xeon).", "Together these used 85 vCPU-hours."]}}